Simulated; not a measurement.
{"material": "amorphous Ag₁₄Te₈₆", "family": "selector and phase-change alloys", "design": {"base": "Te", "second": "Ag", "second_percent": 14, "third": null, "third_percent": 0, "fourth": null, "fourth_percent": 0}, "nominal_atomic_percent": {"Ag": 14.0, "Te": 86.0}, "method": "One cell of this glass, which learned potentials quenched from the melt and DFT then relaxed. One cell's values scatter about the glass's. The melts were cooled under a load, which was chosen to bring six trial glasses near their measured densities. So fast a quench leaves more disorder than a real glass has, and the composition may really crystallise or unmix. VASP then calculated the cells in r²SCAN+rVV10 at one k-point, without spin. A cell counts as relaxed if no force is over 0.15 eV/Å. A learned potential proposes how the ions follow a strain or a field, and directions in which it slides are pinned. That can leave one cell's modulus a fifth too high. The moduli are Voigt's averages, an upper bound. Neighbours are counted within 0.4 Å of the sum of their covalent radii but not across four-membered rings, and their means are over the atoms. The mean bond length averages each kind of bond's median. The formation energy is from the elements' crystals and molecules, whose runs had their own cutoff and k-meshes, with no correction. The electrons' responses are plain r²SCAN's. The spectrum is of independent electrons on a finer mesh, with the empty bands raised by HSE06's shift. Tauc's line is fitted where α is 100,000 to 400,000 per cm. The index is at 1550 nm, from that spectrum alone. The index leaves out the defects' absorption, below the Tauc gap or under 0.25 eV in r²SCAN. A nearly gapless cell's index can be a fifth from the others'.", "check_against_measurements": {"summary": "Against measurements on chalcogenide films and glasses, this method's mean error, and its root-mean-square error in a change, were: density 3% low and 4% (32 cases, and 1 with no value); Young's modulus 14% low and 20% (32 cases); index 7% high and 11% (18 cases); dielectric constant κ 4% high and 24% (8 cases, and 2 with no value); Tauc gap 22% low and 29% (27 cases). Over amorphous materials of all sorts, they were 1% high and 2% for 50 bond lengths, and 1% high and 13% for 53 coordination numbers. Between like materials the Tauc gap did no better than predicting no change. There were too few cases to judge dielectric constant κ. No formation energy or thermal conductivity was compared.", "properties": {"density": {"bar": "met", "least_change_taken_as_resolved": "10%"}, "Young's modulus": {"bar": "missed, with an error in a change of 20%, against a bar of 13% and 44% for predicting no change", "least_change_taken_as_resolved": "22%"}, "refractive index": {"bar": "missed, with an error in a change of 11%, against a bar of 3.5% and 22% for predicting no change", "least_change_taken_as_resolved": "13%"}, "mean bond length": {"bar": "missed, with an error in a change of 2.7% among films, against a bar of 2% and 22% for predicting no change", "least_change_taken_as_resolved": "4%"}, "mean coordination number": {"bar": "missed, with an error in a change of 13% (15% among films), against a bar of 10% and 69% for predicting no change", "least_change_taken_as_resolved": "17%"}}, "failed": {"Tauc gap, between like materials": "an error in a change of 29%, against a bar of 9% and 24% for predicting no change"}}, "atoms_in_the_cell": {"Ag": 14, "Te": 86}, "density_g_per_cm3": 6.343, "youngs_modulus_gpa": 24.912, "mean_coordination": 3.1, "mean_bond_length_angstrom": 2.867, "formation_energy_ev_per_atom": 0.092, "refractive_index": 5.632, "bulk_modulus_gpa": 23.699, "shear_modulus_gpa": 9.402, "hse06_gap_between_levels_at_gamma_ev": 0.334, "failures": ["It gave no response to a field. Its gap in r²SCAN is under 0.25 eV, which is too narrow for a finite field."], "structure_from_the_learned_potential": {"cubic_cell_side_angstrom": 14.648, "positions_angstrom": {"Ag": [[3.29, 11.767, 3.715], [9.7, 7.216, 12.958], [0.119, 1.896, 5.98], [0.533, 13.628, 9.954], [6.942, 5.55, 9.532], [10.472, 0.89, 2.726], [4.54, 8.296, 12.316], [12.591, 6.019, 1.642], [10.565, 13.081, 10.539], [12.244, 10.962, 8.259], [5.179, 2.4, 12.753], [7.756, 3.4, 11.821], [8.724, 10.927, 5.555], [13.586, 14.339, 0.271]], "Te": [[0.886, 12.871, 13.601], [10.901, 3.672, 4.083], [2.33, 4.371, 2.072], [2.097, 1.208, 10.41], [7.886, 11.536, 2.644], [12.305, 1.828, 11.36], [6.604, 7.856, 7.758], [4.014, 3.358, 6.233], [9.636, 2.503, 8.358], [4.627, 14.153, 4.5], [14.514, 4.944, 5.828], [9.511, 9.259, 2.502], [6.845, 0.084, 13.362], [5.628, 3.37, 2.021], [8.013, 8.146, 0.414], [12.686, 7.891, 7.767], [14.044, 4.963, 13.286], [4.915, 12.796, 12.341], [2.43, 2.029, 4.198], [3.346, 5.486, 12.063], [8.897, 11.646, 12.946], [13.331, 11.763, 10.741], [3.02, 1.875, 14.44], [0.31, 0.244, 2.658], [3.732, 0.303, 7.804], [12.319, 3.496, 6.8], [4.766, 5.844, 5.238], [13.365, 3.578, 2.619], [10.488, 9.641, 11.796], [8.336, 3.863, 6.172], [0.384, 9.851, 8.129], [2.513, 7.533, 8.446], [4.213, 9.476, 9.526], [2.127, 6.667, 3.756], [12.392, 7.537, 10.518], [6.132, 5.061, 13.931], [3.201, 13.571, 0.475], [4.393, 10.334, 5.878], [2.107, 6.45, 14.61], [3.656, 10.537, 1.273], [0.697, 9.456, 5.353], [0.801, 6.073, 11.077], [6.5, 0.072, 9.246], [12.718, 9.372, 4.21], [11.428, 6.553, 4.241], [11.445, 11.443, 5.658], [6.454, 11.994, 10.101], [8.609, 0.562, 11.211], [5.671, 8.942, 3.851], [6.035, 14.2, 2.056], [8.678, 9.018, 9.552], [6.654, 1.742, 5.535], [10.445, 6.244, 7.09], [12.046, 2.009, 0.62], [12.458, 7.276, 13.886], [8.007, 8.185, 5.358], [13.317, 4.06, 9.46], [4.169, 5.204, 9.2], [12.63, 0.091, 9.208], [6.312, 12.378, 6.138], [2.812, 10.415, 11.85], [0.015, 9.311, 11.278], [12.022, 12.322, 1.96], [0.055, 7.833, 2.193], [10.417, 14.591, 6.827], [9.554, 4.725, 1.082], [2.358, 12.514, 8.009], [0.136, 13.511, 6.454], [12.748, 0.371, 4.536], [1.078, 3.129, 8.372], [6.946, 5.42, 3.452], [12.454, 10.313, 0.045], [0.699, 10.435, 0.625], [9.581, 13.271, 1.11], [0.614, 12.304, 3.892], [6.977, 6.987, 11.972], [10.001, 4.442, 12.9], [4.641, 7.467, 0.554], [8.191, 2.305, 1.401], [5.754, 2.822, 10.017], [6.638, 10.42, 13.952], [9.328, 11.536, 8.475], [0.674, 1.891, 12.835], [11.405, 14.313, 13.087], [9.728, 5.128, 9.735], [8.663, 14.572, 4.68]]}}, "structure_relaxed_by_dft": {"cubic_cell_side_angstrom": 14.84, "positions_angstrom": {"Ag": [[3.37, 11.744, 3.885], [9.899, 7.215, 13.255], [14.786, 2.843, 5.257], [0.517, 13.452, 10.365], [6.707, 5.605, 9.736], [10.751, 1.201, 2.984], [4.466, 8.363, 12.476], [13.121, 6.647, 2.06], [10.534, 13.243, 10.92], [12.323, 10.925, 8.298], [5.266, 2.173, 12.665], [7.796, 3.374, 11.934], [9.053, 10.772, 5.944], [13.647, 14.72, 0.331]], "Te": [[0.646, 13.304, 13.61], [11.104, 3.932, 4.147], [2.526, 4.536, 2.236], [2.218, 0.815, 10.522], [8.325, 11.799, 2.943], [12.494, 1.949, 11.398], [6.528, 7.914, 8.047], [4.112, 3.346, 6.446], [9.895, 2.524, 8.485], [4.804, 14.249, 4.384], [14.736, 5.497, 5.984], [9.553, 9.394, 2.498], [6.861, 14.772, 13.375], [5.716, 2.999, 2.044], [8.093, 8.204, 0.362], [12.618, 7.978, 7.933], [14.258, 5.074, 13.618], [4.848, 12.863, 12.41], [2.481, 2.262, 4.279], [3.361, 5.549, 12.4], [9.377, 11.73, 13.252], [13.18, 11.773, 10.78], [3.024, 2.062, 14.339], [0.524, 0.236, 2.517], [3.84, 14.733, 7.9], [12.614, 3.836, 6.833], [5.052, 5.756, 5.349], [13.531, 3.957, 2.651], [10.649, 9.531, 11.929], [8.559, 3.748, 6.301], [0.41, 9.758, 8.215], [2.534, 7.415, 8.607], [4.197, 9.37, 9.74], [2.455, 6.643, 4.043], [12.557, 7.392, 10.68], [6.09, 4.771, 13.845], [3.085, 14.083, 0.257], [4.586, 10.56, 6.056], [2.087, 6.845, 0.119], [3.535, 10.939, 1.268], [0.709, 9.57, 5.313], [0.792, 6.214, 11.391], [6.507, 14.646, 9.075], [12.884, 9.764, 4.131], [11.678, 7.186, 4.373], [11.699, 11.695, 5.732], [6.476, 12.084, 10.238], [8.73, 0.631, 11.388], [5.743, 8.864, 4.178], [5.83, 14.515, 1.827], [8.65, 9.102, 9.878], [6.79, 1.7, 5.621], [10.356, 6.38, 7.335], [12.215, 2.217, 0.714], [12.668, 7.357, 14.262], [8.097, 8.16, 5.677], [14.031, 3.757, 9.45], [3.949, 4.895, 9.526], [12.67, 14.705, 9.557], [6.668, 12.516, 5.909], [2.7, 10.471, 12.003], [14.756, 9.296, 11.329], [12.159, 12.682, 1.841], [0.571, 8.197, 2.209], [10.719, 14.827, 7.001], [9.431, 4.701, 0.876], [2.179, 12.248, 8.247], [0.373, 13.717, 6.464], [13.34, 0.536, 4.587], [1.119, 2.147, 8.264], [6.774, 5.433, 3.126], [12.472, 10.656, 14.72], [0.434, 10.867, 0.416], [9.691, 13.673, 1.221], [0.728, 12.501, 3.899], [6.874, 6.966, 12.283], [10.086, 4.473, 12.978], [4.444, 8.402, 0.586], [8.336, 2.207, 1.423], [5.936, 2.717, 9.933], [7.011, 10.51, 13.959], [9.369, 11.552, 8.707], [0.661, 1.959, 12.709], [11.389, 0.062, 13.408], [9.524, 5.232, 9.821], [8.889, 14.775, 4.839]]}}, "run_times": ["melt and quench on the learned potential PET-MAD-S 1.6 (with VASP's single points, to correct its pressure), 6 runs (100 atoms): 5,332 to 8,372 s each on 4 vCPUs (AMD EPYC).", "r²SCAN+rVV10 relaxation in VASP, 6 runs (100 atoms): 1,496 to 5,544 s each on 16 vCPUs (AMD EPYC, Intel Xeon).", "a step, with no result, 4 runs: 108 to 197 s each on 16 vCPUs (AMD EPYC).", "r²SCAN+rVV10 elastic constants in VASP, 5 runs (100 atoms): 1,435 to 2,480 s each on 16 vCPUs (AMD EPYC).", "HSE06 levels in VASP, 4 runs (100 atoms): 291 to 628 s each on 16 vCPUs (AMD EPYC, Intel Xeon).", "r²SCAN optical spectrum in VASP, 4 runs (100 atoms): 926 to 1,501 s each on 16 vCPUs (AMD EPYC).", "r²SCAN+rVV10 elastic constants in VASP, with no result: 270 s on 16 vCPUs (AMD EPYC)."]}